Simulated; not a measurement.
{"material": "NbRh₃ on c-BN(001)", "family": "contacts to nitride semiconductors", "design": {"semiconductor": "c-BN", "face": "(001)", "contact": "NbRh3"}, "name": "NbRh₃ on c-BN(001)", "semiconductor": "c-BN", "semiconductor_face": "(001)", "contact": "NbRh3", "contact_structure": "relaxed from COD 1539040", "contact_space_group": "Pm-3m", "spin": "none, so any magnetic order is left out", "terminating_element": null, "segregated_element": null, "method": "Periodic cells of alternating semiconductor and contact, each with two interfaces and its own orientation of the contact, which takes the strain. The learned potential PET-MAD chose each cell's endings and arrangement. Our DFT code then relaxed all but the semiconductor's middle in r²SCAN (PAW, 480 eV). A barrier joins r²SCAN's Fermi level to the bulk's HSE06 band edges through the electrostatic potential in that middle, with spin–orbit coupling in the valence edge. It and the interface energy are means of the cell's two interfaces. The interface energy is against the bulk semiconductor and the strained contact, whose strain energy is the learned potential's, at the chemical potentials given, which are in the middle of any range that is left free, and against the pure element for any added atoms. That with no reservoir has each cell at the potentials that favour it least, of those that the two crystals allow. A relaxation has settled once its forces are under 0.12 eV/Å and the next step promises under 0.03 eV, or once they are under 0.35 eV/Å and two steps have gained under 0.03 eV.", "check_against_measurements": {"summary": "This method failed its comparison with measurements on such contacts. Against published electron barriers of 13 contacts on GaN and AlN, it was 1.16 eV off (root mean square), though studies of n-type and p-type layers differ by more than that among themselves. Within one study, the difference between two contacts was 1.00 eV off, which is worse than the 0.42 eV of predicting none. AlGaN₂, BN, most compounds and interface energies are unchecked. That comparison came before the search was made to favour stoichiometric faces, and a rerun of most of its cases was still worse than predicting none. The calculated gaps of GaN and AlN are 3.15 and 5.61 eV, against a measured 3.43 (Liu et al., MRS Proceedings) and 6.02 (Physical Review B 82, 075208, 2010). So these values are this method's, and aren't known to be a real contact's.", "properties": {}}, "notes": ["with one cell, the barrier is that of the arrangement found, and another search could give a different one", "every interface is clean and at 0 K; the search lets the outer 3 to 4 Å of each crystal mix, which for a reactive metal can take up most or all of the contact, as that may be only 11 Å thick", "the search is short and can miss the lowest arrangement, and the barriers have no image lowering or band bending", "the k-mesh is shifted to leave out the zone's centre, so states at a band's very edge aren't sampled; a negative barrier means that the Fermi level lies in the band, and its size is rough", "VASP supplied the band edges' small steps from the k-mesh to the true extrema, and the spin–orbit shift", "in choosing the cells, any more or less N than a stoichiometric face has was priced at whichever end of the semiconductor's range of chemical potentials favours it least"], "electron_barrier_eV": 3.44, "hole_barrier_eV": 2.34, "hse06_band_gap_eV": 5.78, "interface_energy_J_per_m2": 4.16, "interface_energy_with_no_reservoir_J_per_m2": 4.53, "values_are": "means over the cells", "cells_without_a_result": 0, "barrier_standard_error_eV": 0.27, "barrier_standard_error_is": "from the 0.27 eV by which such a contact's cells usually scatter", "chemical_potentials_against_the_elements_eV": {"B": -1.32, "N": -1.32, "Nb": -1.15, "Rh": -0.38}, "cells": [{"contact_face": "(100)", "contact_strains_percent": [4.5, 4.5], "area_angstrom2": 32.6, "formula": "B43N43Nb8Rh20", "electron_barrier_eV": 3.44, "hole_barrier_eV": 2.34, "interface_energy_J_per_m2": 4.16, "rough_electron_barriers_at_the_semiconductors_upper_and_lower_faces_from_the_field_in_its_middle_eV": [3.37, 3.5], "k_mesh": [6, 6, 1], "largest_force_eV_per_angstrom": 0.218, "relaxation_settled": true, "thickest_mixed_layer_angstrom": 0.0, "contact_atoms": 28, "contact_atoms_over_3.6_angstrom_from_the_semiconductors": 15, "structure_from_the_learned_potential": {"lattice_angstrom": [[2.555, 5.11, 0.0], [-5.11, 2.555, 0.0], [2.122, -0.542, 29.062]], "species": ["Rh", "Rh", "Rh", "Rh", "Rh", "Nb", "Rh", "Nb", "B", "B", "B", "N", "N", "N", "N", "N", "B", "B", "B", "B", "B", "N", "N", "N", "N", "N", "B", "B", "B", "B", "B", "N", "N", "N", "N", "N", "B", "B", "B", "B", "B", "N", "N", "N", "N", "N", "B", "B", "B", "B", "B", "N", "N", "N", "N", "N", "B", "B", "B", "B", "B", "N", "N", "N", "N", "N", "B", "B", "B", "B", "B", "N", "N", "N", "N", "N", "B", "B", "B", "B", "B", "N", "N", "N", "N", "N", "B", "B", "B", "B", "B", "N", "N", "N", "Rh", "Rh", "Nb", "Nb", "Rh", "Rh", "Rh", "Rh", "Nb", "Nb", "Rh", "Rh", "Rh", "Rh", "Rh", "Rh", "Nb", "Nb", "Rh", "Rh"], "cartesian_positions_angstrom": [[-2.04, 3.144, -10.411], [1.675, 4.358, -10.364], [0.465, 1.923, -10.308], [-0.856, 5.625, -10.442], [-3.988, 2.51, -8.794], [-1.708, 1.081, -8.576], [-0.263, 3.755, -8.509], [-2.506, 5.153, -8.207], [-2.721, 2.612, -7.103], [-4.995, 2.536, -7.092], [-0.01, 2.509, -7.006], [-2.514, 1.35, -6.343], [-2.571, 6.415, -6.322], [-2.571, 3.85, -6.323], [-0.016, 1.242, -6.288], [-0.012, 3.744, -6.28], [-1.267, 6.359, -5.456], [-1.292, 3.846, -5.435], [1.276, 3.843, -5.432], [-1.317, 1.273, -5.389], [-3.788, 3.846, -5.372], [-1.278, 5.108, -4.532], [-3.828, 2.552, -4.513], [1.264, 5.107, -4.509], [-3.83, 5.115, -4.504], [-1.284, 2.556, -4.493], [-0.008, 5.109, -3.617], [-2.556, 2.552, -3.6], [-2.55, 5.115, -3.61], [-0.004, -0.003, -3.613], [0.0, 2.559, -3.603], [0.0, 6.387, -2.71], [-2.555, 3.832, -2.71], [-2.555, 6.387, -2.71], [0.0, 1.278, -2.71], [0.0, 3.832, -2.71], [1.278, 3.832, -1.807], [-1.278, 1.278, -1.807], [-1.278, 3.832, -1.807], [-1.278, 6.387, -1.807], [-3.832, 3.832, -1.807], [1.278, 5.11, -0.903], [-1.278, 2.555, -0.903], [-1.278, 5.11, -0.903], [-3.832, 2.555, -0.903], [-3.832, 5.11, -0.903], [-2.555, 5.11, 0.0], [0.0, 0.0, 0.0], [0.0, 2.555, 0.0], [0.0, 5.11, 0.0], [-2.555, 2.555, 0.0], [-2.555, 6.387, 0.903], [0.0, 1.278, 0.903], [0.0, 3.832, 0.903], [0.0, 6.387, 0.903], [-2.555, 3.832, 0.903], [-1.278, 3.832, 1.807], [-1.278, 6.387, 1.807], [-3.832, 3.832, 1.807], [1.278, 3.832, 1.807], [-1.278, 1.278, 1.807], [-1.278, 5.11, 2.71], [-3.832, 2.555, 2.71], [-3.832, 5.11, 2.71], [1.278, 5.11, 2.71], [-1.278, 2.555, 2.71], [-0.001, 2.557, 3.602], [-0.001, 5.114, 3.603], [-2.555, 2.552, 3.604], [-2.552, 5.11, 3.602], [0.003, 0.002, 3.601], [-2.554, 3.832, 4.507], [0.003, 1.277, 4.509], [-0.006, 6.387, 4.514], [-0.0, 3.836, 4.512], [-2.548, 6.388, 4.509], [-1.282, 1.287, 5.392], [-3.828, 3.825, 5.401], [1.287, 3.822, 5.394], [-1.279, 3.842, 5.4], [-1.275, 6.389, 5.431], [-1.285, 2.575, 6.288], [1.283, 5.109, 6.283], [-3.815, 5.092, 6.289], [-3.829, 2.534, 6.356], [-1.278, 5.132, 6.356], [0.006, 2.558, 7.18], [-0.043, 0.071, 7.204], [0.05, 5.041, 7.201], [-2.53, 2.628, 7.211], [-2.575, 5.036, 7.22], [-0.16, 1.319, 8.016], [0.162, 3.795, 8.017], [-2.55, 3.824, 8.143], [-2.071, 1.375, 9.024], [-3.033, 6.301, 9.018], [-1.017, 4.381, 9.542], [-4.09, 3.311, 9.552], [0.009, 2.566, 11.227], [-1.279, 6.4, 11.226], [1.274, 5.118, 11.287], [-2.549, 3.85, 11.546], [-4.655, 3.152, 13.128], [-0.457, 4.547, 13.145], [-3.22, 5.832, 13.139], [-1.886, 1.862, 13.129], [-0.004, 2.563, 14.993], [-1.262, 6.41, 14.967], [-2.555, 3.836, 14.881], [1.281, 5.143, 15.082], [-4.315, 3.262, 16.85], [-0.796, 4.439, 16.783], [-3.155, 5.726, 16.795], [-1.942, 1.983, 16.868]]}, "structure_relaxed_in_r2scan": {"lattice_angstrom": [[2.555, 5.11, 0.0], [-5.11, 2.555, 0.0], [2.109, -0.565, 29.057]], "species": ["Rh", "Rh", "Rh", "Rh", "Rh", "Nb", "Rh", "Nb", "B", "B", "B", "N", "N", "N", "N", "N", "B", "B", "B", "B", "B", "N", "N", "N", "N", "N", "B", "B", "B", "B", "B", "N", "N", "N", "N", "N", "B", "B", "B", "B", "B", "N", "N", "N", "N", "N", "B", "B", "B", "B", "B", "N", "N", "N", "N", "N", "B", "B", "B", "B", "B", "N", "N", "N", "N", "N", "B", "B", "B", "B", "B", "N", "N", "N", "N", "N", "B", "B", "B", "B", "B", "N", "N", "N", "N", "N", "B", "B", "B", "B", "B", "N", "N", "N", "Rh", "Rh", "Nb", "Nb", "Rh", "Rh", "Rh", "Rh", "Nb", "Nb", "Rh", "Rh", "Rh", "Rh", "Rh", "Rh", "Nb", "Nb", "Rh", "Rh"], "cartesian_positions_angstrom": [[-2.033, 3.148, -10.373], [1.686, 4.312, -10.315], [0.497, 1.927, -10.287], [-0.911, 5.58, -10.323], [-3.982, 2.52, -8.796], [-1.61, 1.137, -8.7], [-0.222, 3.717, -8.493], [-2.556, 5.136, -8.22], [-2.696, 2.609, -7.088], [-4.97, 2.53, -7.076], [0.004, 2.497, -6.999], [-2.504, 1.344, -6.358], [-2.575, 6.416, -6.333], [-2.571, 3.845, -6.321], [-0.015, 1.24, -6.275], [-0.013, 3.733, -6.288], [-1.26, 6.355, -5.471], [-1.292, 3.845, -5.437], [1.276, 3.839, -5.434], [-1.319, 1.281, -5.393], [-3.794, 3.845, -5.372], [-1.269, 5.11, -4.534], [-3.823, 2.55, -4.514], [1.267, 5.111, -4.516], [-3.827, 5.114, -4.503], [-1.284, 2.558, -4.498], [0.001, 5.107, -3.615], [-2.551, 2.552, -3.603], [-2.547, 5.115, -3.613], [0.002, -0.002, -3.615], [-0.006, 2.558, -3.606], [0.0, 6.387, -2.71], [-2.555, 3.832, -2.71], [-2.555, 6.387, -2.71], [0.0, 1.278, -2.71], [0.0, 3.832, -2.71], [1.278, 3.832, -1.807], [-1.278, 1.278, -1.807], [-1.278, 3.832, -1.807], [-1.278, 6.387, -1.807], [-3.832, 3.832, -1.807], [1.278, 5.11, -0.903], [-1.278, 2.555, -0.903], [-1.278, 5.11, -0.903], [-3.832, 2.555, -0.903], [-3.832, 5.11, -0.903], [-2.555, 5.11, 0.0], [0.0, 0.0, 0.0], [0.0, 2.555, 0.0], [0.0, 5.11, 0.0], [-2.555, 2.555, 0.0], [-2.555, 6.387, 0.903], [0.0, 1.278, 0.903], [0.0, 3.832, 0.903], [0.0, 6.387, 0.903], [-2.555, 3.832, 0.903], [-1.278, 3.832, 1.807], [-1.278, 6.387, 1.807], [-3.832, 3.832, 1.807], [1.278, 3.832, 1.807], [-1.278, 1.278, 1.807], [-1.278, 5.11, 2.71], [-3.832, 2.555, 2.71], [-3.832, 5.11, 2.71], [1.278, 5.11, 2.71], [-1.278, 2.555, 2.71], [0.0, 2.552, 3.606], [-0.001, 5.112, 3.612], [-2.556, 2.556, 3.61], [-2.554, 5.117, 3.61], [0.001, 0.002, 3.614], [-2.554, 3.836, 4.504], [-0.003, 1.28, 4.514], [-0.006, 6.392, 4.518], [-0.001, 3.83, 4.506], [-2.549, 6.388, 4.523], [-1.283, 1.289, 5.411], [-3.831, 3.826, 5.404], [1.278, 3.824, 5.405], [-1.276, 3.839, 5.404], [-1.276, 6.389, 5.447], [-1.283, 2.586, 6.304], [1.277, 5.109, 6.293], [-3.821, 5.083, 6.299], [-3.842, 2.553, 6.357], [-1.272, 5.114, 6.355], [0.004, 2.555, 7.215], [-0.055, 0.052, 7.231], [0.052, 5.058, 7.23], [-2.546, 2.624, 7.213], [-2.564, 5.042, 7.214], [-0.204, 1.314, 8.053], [0.207, 3.798, 8.051], [-2.554, 3.834, 8.186], [-2.236, 1.392, 8.987], [-2.873, 6.271, 8.982], [-0.95, 4.295, 9.605], [-4.155, 3.363, 9.601], [-0.005, 2.553, 11.303], [-1.287, 6.382, 11.235], [1.279, 5.102, 11.268], [-2.557, 3.834, 11.564], [-4.649, 3.086, 13.145], [-0.462, 4.576, 13.156], [-3.208, 5.816, 13.16], [-1.903, 1.843, 13.137], [0.001, 2.533, 15.009], [-1.263, 6.398, 15.007], [-2.569, 3.819, 14.936], [1.288, 5.137, 15.068], [-4.381, 3.231, 16.829], [-0.731, 4.436, 16.741], [-3.166, 5.762, 16.832], [-1.949, 1.951, 16.925]]}}], "notes_on_the_results": {"notes": ["the search could add or remove atoms at the chemical potentials given, as if from a reservoir, and the interface energy includes what that gained; had the two crystals been their only source, with pure elements left over, the same cells would give 4.53 J/m², or less if those elements reacted in turn"]}, "run_times": ["structure search with the learned potential PET-MAD, 3 runs (96 to 137 atoms): 802 to 1,098 s each on 16 vCPUs (AMD EPYC).", "r²SCAN relaxation in our DFT code (114 atoms): 259 s on 16 vCPUs (Intel Xeon).", "r²SCAN single point in our DFT code (114 atoms): 336 s on 16 vCPUs (AMD EPYC)."]}